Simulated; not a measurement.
{"formula": "RhPdZn2", "space_group": "P4/mmm", "property": "orbital make-up of the electronic states", "method": {"name": "r²SCAN, with Löwdin's projections of the states", "program": "our DFT code", "known_error": "In our tests on 61 crystals, our DFT code and VASP agreed within 0.05 eV on a centre and 1 point on a share nine times in ten, but another choice of orbitals often changes a share by 10 to 60% of itself, and typically moves a centre by 0.1 eV, or by 0.3 for an early metal's d and 0.7 for a metal's p."}, "notes": ["Our DFT code projects the states on free atoms' orbitals, made orthogonal by Löwdin's method, and our own script averages over energy, so counts and shares are approximate.", "A shell's centre is the mean energy of the middle 80% of its filled states, over all its element's atoms, and its marks are the means around their 10% and 90% points. Its count includes its share of the bonds, so a formally empty shell has one too.", "In our tests against measurement (in arXiv:1505.05245 and arXiv:2007.11150), r²SCAN put the d states of Zn and Cd 1.6 to 3.2 eV too high.", "Energies are from the Fermi level, and states are counted down to −12 eV, or −17 for Zn 3d. A shell may have gaps between its marks, so its centre is a mean and needn't be a level. Weight in a distant band can pull a mark far out, and the centre too.", "Densities of states are of both spins, and are converged to about 5%, except beside narrow peaks and in dips. Those at the Fermi level are averaged over about 0.1 eV, so beside a steep edge they take in its tail."], "caution": "Some of these results are doubtful; see the notes after them.", "structure": {"cell": {"a": 3.007, "c": 6.001}, "sites": [["Rh", "1a", 0, 0, 0], ["Pd", "1b", 0, 0, 0.5], ["Zn", "2h", 0.5, 0.5, 0.2419]], "relaxed_in": "r²SCAN", "starting_structure": "a calculated one from the Alexandria database"}, "values": {"filled_shells": {"Rh 4d": {"electrons_per_atom": 8.8, "centre_eV": -2.01, "lower_mark_eV": -4.8, "upper_mark_eV": -0.7}, "Pd 4d": {"electrons_per_atom": 9.6, "centre_eV": -3.04, "lower_mark_eV": -5.3, "upper_mark_eV": -1.5}, "Zn 3d": {"electrons_per_atom": 10.0, "centre_eV": -7.01, "lower_mark_eV": -7.4, "upper_mark_eV": -6.1}}, "states_at_the_fermi_level_per_eV_per_atom": 0.21, "mean_states_per_eV_per_atom_in_ranges_from_the_fermi_level": {"−1.5 to 0 eV": 0.9, "−0.3 to 0 eV": 0.27, "0 to 0.3 eV": 0.18, "0 to 1.5 eV": 0.25}, "shares_at_the_fermi_level_percent": {"Rh 4d": 44, "Pd 4d": 11, "Zn 3d": 2, "the rest": 43}, "states_at_the_fermi_level_per_eV_per_atom_of_its_element": {"Rh 4d": 0.36, "Pd 4d": 0.087, "Zn 3d": 0.01}}, "ground_state": {"method": "r²SCAN", "program": "our DFT code", "energy_above_hull_meV_per_atom": 0, "magnetic_order": "none"}, "notes_on_the_results": {"notes": ["Within 1.5 eV of the Fermi level the density of states, per eV and atom and averaged over about 0.1 eV, is highest (1.57) at −1.10 eV. Within 1.5 eV of the Fermi level it is lowest (0.17) at +0.60 eV.", "The rest of the states lies in shells that aren't named, such as most elements' outer s, or in no orbital, as between the atoms. At the Fermi level it is so large that the named shells are a poor description. Most metals' empty p shells aren't projected on, so their neighbours' counts and shares take in part of that weight."]}, "run_times": {"this_property": ["Our DFT code, r²SCAN single point with density of states (4 atoms, 864 k-points, 5,324-point k-mesh for the density of states): 19 s on 4 vCPUs (AMD EPYC)."]}}